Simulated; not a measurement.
{"formula": "Mg2Pb", "space_group": "Fm-3m", "property": "relaxed structure and ground state", "method": {"name": "vdW-DF-cx", "program": "VASP 6.6.1", "in_general": "The crystal is relaxed with density functional theory in VASP, a plane-wave PAW code, using vdW-DF-cx, a nonlocal van der Waals functional, with spin. DFT starts from a learned potential's guess (PET-MAD or PET-OMat) where that lies near the starting structure, and from the starting structure too where the guess goes far. A few collinear magnetic orders are tried wherever a moment survives, and the relaxation keeps the starting symmetry unless such an order lowers it. All this is at 0 K, for perfectly ordered crystals, without zero-point energy, spin–orbit coupling or a Hubbard U. VASP gives the energies, forces and stresses, and our own optimiser moves the atoms and the cell, with the stress corrected for the finite cutoff."}, "structure": {"cell": {"a": 6.858}, "sites": [["Mg", "8c", 0.25, 0.25, 0.25], ["Pb", "4a", 0, 0, 0]], "relaxed_in": "vdW-DF-cx", "starting_structure": "a measured one from the Crystallography Open Database", "before_relaxation": {"space_group": "Fm-3m", "cell": {"a": 6.815}, "sites": [["Mg", "8c", 0.25, 0.25, 0.25], ["Pb", "4a", 0, 0, 0]]}}, "values": {"volume_Å3_per_atom": 26.88, "density_g_per_cm3": 5.27, "formation_energy_eV_per_atom": -0.081, "band_gap_eV": 0.0, "magnetic_order": "none"}, "measured": ["Measured at an unlisted temperature: a = 6.815 Å (Fässler and Kronseder, Zeitschrift für Kristallographie - New Crystal Structures 214, 438, 1999; COD 8101623). The relaxed volume is 1.9% larger."], "notes_on_the_results": {"notes": ["Relaxed Mg₂Pb: space group Fm-3m, 3 atoms in the primitive cell, 26.88 Å³ per atom, 5.27 g/cm³", "Neighbours: Mg has 4 Pb at 2.97 Å and 6 Mg at 3.43 Å. Pb has 8 Mg at 2.97 Å [cube].", "Formation energy: −0.081 eV per atom, from hcp Mg (space group P6_3/mmc) and fcc Pb (space group Fm-3m).", "Magnetism: no moments survive from a start with parallel spins.", "Band gap (vdW-DF-cx): none, or under 0.05 eV, as the valence and conduction bands touch or nearly do. The density of states at the Fermi level, averaged over about 0.1 eV, is 0.06 per eV per atom."]}, "run_times": {"this_calculation": ["VASP, vdW-DF-cx single point (3 atoms, 4×4×4 k-mesh, spin-polarised, light settings): 16 s on 16 vCPUs (Intel Xeon).", "The learned potential PET-OMat, finite-difference Hessian to precondition DFT's relaxation, 2 runs (3 atoms): 8 to 9 s each on 4 vCPUs (AMD EPYC).", "VASP, vdW-DF-cx relaxation, 2 runs (3 atoms, 3 steps): 38 s (6×6×6 k-mesh) and 79 s (11×11×11 k-mesh) on 16 vCPUs.", "VASP, vdW-DF-cx single point with band energies (3 atoms, 8×8×8 k-mesh, bands at 260 k-points): 56 s on 16 vCPUs (AMD EPYC).", "Together these used 52 vCPU-minutes."]}}